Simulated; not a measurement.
{"formula": "Ga2S3", "space_group": "Cm", "property": "refractive index and optical absorption", "method": {"name": "r²SCAN+rVV10 by independent particles, moved to HSE06's gap, without excitons, local fields, phonons or spin–orbit coupling", "program": "dft", "known_error": "In our tests on 54 crystals with direct gaps over 1.2 eV, it missed the refractive index measured below the gap by 3% on average, while Abbe numbers were about a quarter too high, and absorption near the edge was often only half the measured."}, "notes": ["The onsets share the error of HSE06's gap. In our tests on 150 semiconductors to which it gave 1 to 4 eV, HSE06 missed the measured gap by 0.3 eV on average, and was up to about 1 eV too narrow in ionic ones.", "The remaining notes are on the crystal's structure and ground state.", "The gap in r²SCAN+rVV10 is typically 20 to 30% too narrow, by our tests."], "caution": "The crystal's structure or ground state is in some doubt; see the notes after the results.", "values": {"refractive_index_at_long_wavelengths": 2.26, "electronic_permittivity": 5.11, "refractive_index_at_589_nm": 2.36, "refractive_index_at_589_nm_by_polarisation": {"along b": 2.33, "at 7° from a": 2.35, "nearly perpendicular to the ab plane": 2.4}, "birefringence_at_long_wavelengths": 0.067, "birefringence_at_589_nm": 0.067, "abbe_number": null, "onset_of_direct_absorption_at_1_per_μm_eV": 2.91, "onset_above_band_gap_eV": 0.27, "onset_of_direct_absorption_at_10_per_μm_eV": 4.52, "direct_absorption_at_589_nm_per_μm": 0, "efficiency_of_an_ideal_solar_cell_0.5_μm_thick_by_direct_absorption_percent": 4.8}, "measured": ["Measured on Ga2S3 (γ, F-43m): electronic permittivity 5.8 (298 K, infrared reflectivity).", "Measured on Ga2S3 (β, monoclinic, Cc): size of the birefringence 0.0239 (single crystal)."], "structure": {"cell": {"a": 15.758, "b": 3.666, "c": 8.907, "beta": 114.42}, "sites": [["Ga", "2a", 0, 0, 0], ["Ga", "2a", 0.0603, 0, 0.418], ["Ga", "2a", 0.296, 0, 0.6751], ["Ga", "2a", 0.6419, 0, 0.8133], ["S", "2a", 0.1999, 0, 0.4146], ["S", "2a", 0.2399, 0, 0.8783], ["S", "2a", 0.5289, 0, 0.5553], ["S", "2a", 0.5967, 0, 0.0264], ["S", "2a", 0.8942, 0, 0.7275], ["S", "2a", 0.9368, 0, 0.1767]], "relaxed_in": "r²SCAN+rVV10", "starting_structure": "a calculated one from the Alexandria database"}, "ground_state": {"method": "r²SCAN+rVV10", "program": "dft", "energy_above_hull_meV_per_atom": 21, "magnetic_order": "none"}, "notes_on_the_results": {"notes": ["Every transition is moved up by 0.68 eV, which makes the least direct gap 2.64 eV, as in HSE06. That is also its band gap.", "The transition across r²SCAN+rVV10's least direct gap, at Γ, is weak: its Kane energy 2|p|²/m is 0.02 eV, as a mean over polarisations. The first transition at that point whose mean Kane energy is 1 eV or more lies 1.38 eV higher.", "Some polarisation reaches 1 per μm at 2.81 eV, and at 3.84 eV all of them do, a spread of 1.03 eV. The first polarisation lies along b and the last at 14° from a, 90° apart.", "Up to 10 eV, the mean ε₂, smoothed, has a peak of 9.0 at 7.2 eV.", "The mean index rises by 0.0811 from 656 to 486 nm, for an Abbe number of 16.7, which doesn't count, since the crystal absorbs at or near those wavelengths.", "Sunlight (AM1.5G) offers 4.6 mA/cm² above the band gap of 2.64 eV, of which a film 500 nm thick on a mirror, with no reflection at its front, absorbs 2.3. With only the radiative loss of a perfect absorber with that gap, a film's efficiency would be 4.8%.", "The remaining notes are on the crystal's structure and ground state.", "The crystal lies 21 meV per atom above another structure of this formula, a measured one (COD 8101056) in space group Cc."]}, "run_times": {"this_property": ["HSE06 single point with band energies (10 atoms, 60 k-points, bands at 4 k-points): 37 s on 16 vCPUs (AMD EPYC).", "r²SCAN+rVV10 single point with independent-particle optics, 2 runs (10 atoms, 80 k-points): 44 s (1 k-point for the optics, 18 empty bands) and 3.4 min (44 empty bands) on 4 vCPUs (AMD EPYC).", "Together these used 26 vCPU-minutes."]}}